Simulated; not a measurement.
{"formula": "CaMg3(CO3)4", "space_group": "R32", "property": "shifts of the vibrations at Γ with pressure", "method": {"name": "harmonic modes at Γ, from force constants by perturbation theory in r²SCAN, in cells with 2% less and more volume, with the shape and atoms relaxed", "program": "The DFT code, with our own scripts for the modes and their slopes", "known_error": "In our tests on 14 insulators without moments, half of 62 measured slopes, all under 10 cm⁻¹ per GPa, were met within 0.4, and nine in ten within 1.1."}, "notes": ["A Grüneisen parameter is −d ln ν/d ln V, and a slope is that times the frequency over the bulk modulus, both at zero pressure and 0 K.", "In our tests, two codes' Grüneisen parameters differed by up to 0.15 for lines above 170 cm⁻¹, and mostly by up to 0.4 for those from 90 to 150, and none under 90 was compared. For a line near 90 cm⁻¹ that pressure softens fast, they were −5.9 and −4.4.", "Polar modes are taken at their transverse frequencies.", "The remaining notes are on the crystal's structure and ground state.", "The gap in r²SCAN is typically 20 to 30% too narrow, by our tests."], "values": {"highest_mode_slope_cm-1_per_GPa": 5.2, "highest_mode_gruneisen_parameter": 0.36, "least_gruneisen_parameter_of_modes_from_50_cm-1": -6.3, "modes": [{"frequency_cm-1": 62, "symmetry": "A2", "allowed_in": "infrared", "gruneisen_parameter": -6.3, "slope_cm-1_per_GPa": -3.7, "kinetic_energy_and_motion": "O 64%, Ca 28%; turns CO₃ groups"}, {"frequency_cm-1": 115, "symmetry": "E", "allowed_in": "Raman and infrared", "gruneisen_parameter": -0.6, "slope_cm-1_per_GPa": -0.6, "kinetic_energy_and_motion": "O 51%, Ca 41%"}, {"frequency_cm-1": 156, "symmetry": "E", "allowed_in": "Raman and infrared", "gruneisen_parameter": 0.4, "slope_cm-1_per_GPa": 0.6, "kinetic_energy_and_motion": "O 64%, Mg 23%; shifts CO₃ groups"}, {"frequency_cm-1": 166, "symmetry": "A2", "allowed_in": "infrared", "gruneisen_parameter": 0.2, "slope_cm-1_per_GPa": 0.3, "kinetic_energy_and_motion": "O 78%"}, {"frequency_cm-1": 171, "symmetry": "A1", "allowed_in": "Raman", "gruneisen_parameter": 0.44, "slope_cm-1_per_GPa": 0.7, "kinetic_energy_and_motion": "O 59%, Mg 25%, C 16%; shifts CO₃ groups"}, {"frequency_cm-1": 185, "symmetry": "E", "allowed_in": "Raman and infrared", "gruneisen_parameter": 0.82, "slope_cm-1_per_GPa": 1.4, "kinetic_energy_and_motion": "O 69%; shifts CO₃ groups"}, {"frequency_cm-1": 189, "symmetry": "A2", "allowed_in": "infrared", "gruneisen_parameter": 0.5, "slope_cm-1_per_GPa": 0.9, "kinetic_energy_and_motion": "O 85%"}, {"frequency_cm-1": 210, "symmetry": "A2", "allowed_in": "infrared", "gruneisen_parameter": 0.11, "slope_cm-1_per_GPa": 0.2, "kinetic_energy_and_motion": "O 63%, Mg 31%"}, {"frequency_cm-1": 233, "symmetry": "E", "allowed_in": "Raman and infrared", "gruneisen_parameter": 1.18, "slope_cm-1_per_GPa": 2.6, "kinetic_energy_and_motion": "O 78%, Mg 18%; turns CO₃ groups"}, {"frequency_cm-1": 246, "symmetry": "E", "allowed_in": "Raman and infrared", "gruneisen_parameter": 0.92, "slope_cm-1_per_GPa": 2.2, "kinetic_energy_and_motion": "O 68%, Ca 16%"}, {"frequency_cm-1": 257, "symmetry": "A2", "allowed_in": "infrared", "gruneisen_parameter": 0.88, "slope_cm-1_per_GPa": 2.2, "kinetic_energy_and_motion": "O 40%, Ca 27%, Mg 26%"}, {"frequency_cm-1": 276, "symmetry": "E", "allowed_in": "Raman and infrared", "gruneisen_parameter": 0.72, "slope_cm-1_per_GPa": 1.9, "kinetic_energy_and_motion": "O 45%, Mg 43%"}, {"frequency_cm-1": 278, "symmetry": "A2", "allowed_in": "infrared", "gruneisen_parameter": 1.79, "slope_cm-1_per_GPa": 4.8, "kinetic_energy_and_motion": "O 63%, Ca 22%"}, {"frequency_cm-1": 284, "symmetry": "E", "allowed_in": "Raman and infrared", "gruneisen_parameter": 1.31, "slope_cm-1_per_GPa": 3.6, "kinetic_energy_and_motion": "O 81%"}, {"frequency_cm-1": 311, "symmetry": "A1", "allowed_in": "Raman", "gruneisen_parameter": 1.18, "slope_cm-1_per_GPa": 3.5, "kinetic_energy_and_motion": "O 61%, Mg 39%; turns CO₃ groups"}, {"frequency_cm-1": 321, "symmetry": "E", "allowed_in": "Raman and infrared", "gruneisen_parameter": 1.77, "slope_cm-1_per_GPa": 5.4, "kinetic_energy_and_motion": "O 76%; turns CO₃ groups"}, {"frequency_cm-1": 352, "symmetry": "A2", "allowed_in": "infrared", "gruneisen_parameter": 2.97, "slope_cm-1_per_GPa": 10.0, "kinetic_energy_and_motion": "O 51%, Mg 40%; stretches Mg–O"}, {"frequency_cm-1": 366, "symmetry": "E", "allowed_in": "Raman and infrared", "gruneisen_parameter": 2.51, "slope_cm-1_per_GPa": 8.8, "kinetic_energy_and_motion": "O 53%, Mg 43%; stretches Mg–O"}, {"frequency_cm-1": 385, "symmetry": "E", "allowed_in": "Raman and infrared", "gruneisen_parameter": 2.7, "slope_cm-1_per_GPa": 9.9, "kinetic_energy_and_motion": "Mg 51%, O 42%; stretches Mg–O"}, {"frequency_cm-1": 388, "symmetry": "A2", "allowed_in": "infrared", "gruneisen_parameter": 2.64, "slope_cm-1_per_GPa": 9.8, "kinetic_energy_and_motion": "Mg 55%, O 39%; stretches Mg–O"}, {"frequency_cm-1": 404, "symmetry": "E", "allowed_in": "Raman and infrared", "gruneisen_parameter": 2.43, "slope_cm-1_per_GPa": 9.4, "kinetic_energy_and_motion": "Mg 55%, O 41%; stretches Mg–O"}, {"frequency_cm-1": 416, "symmetry": "A1", "allowed_in": "Raman", "gruneisen_parameter": 2.38, "slope_cm-1_per_GPa": 9.5, "kinetic_energy_and_motion": "O 61%, Mg 35%; stretches Mg–O"}, {"frequency_cm-1": 698, "symmetry": "E", "allowed_in": "Raman and infrared", "gruneisen_parameter": 0.27, "slope_cm-1_per_GPa": 1.8, "kinetic_energy_and_motion": "O 92%; bends CO₃ groups"}, {"frequency_cm-1": 715, "symmetry": "A1", "allowed_in": "Raman", "gruneisen_parameter": 0.31, "slope_cm-1_per_GPa": 2.1, "kinetic_energy_and_motion": "O 92%; bends CO₃ groups"}, {"frequency_cm-1": 722, "symmetry": "E", "allowed_in": "Raman and infrared", "gruneisen_parameter": 0.33, "slope_cm-1_per_GPa": 2.3, "kinetic_energy_and_motion": "O 91%; bends CO₃ groups"}, {"frequency_cm-1": 730, "symmetry": "A2", "allowed_in": "infrared", "gruneisen_parameter": 0.38, "slope_cm-1_per_GPa": 2.6, "kinetic_energy_and_motion": "O 91%; bends CO₃ groups"}, {"frequency_cm-1": 745, "symmetry": "E", "allowed_in": "Raman and infrared", "gruneisen_parameter": 0.39, "slope_cm-1_per_GPa": 2.8, "kinetic_energy_and_motion": "O 90%; bends CO₃ groups"}, {"frequency_cm-1": 851, "symmetry": "A2", "allowed_in": "infrared", "gruneisen_parameter": -0.09, "slope_cm-1_per_GPa": -0.7, "kinetic_energy_and_motion": "C 78%, O 22%; bends CO₃ groups"}, {"frequency_cm-1": 867, "symmetry": "E", "allowed_in": "Raman and infrared", "gruneisen_parameter": -0.03, "slope_cm-1_per_GPa": -0.2, "kinetic_energy_and_motion": "C 76%, O 24%; bends CO₃ groups"}, {"frequency_cm-1": 878, "symmetry": "A2", "allowed_in": "infrared", "gruneisen_parameter": -0.01, "slope_cm-1_per_GPa": -0.1, "kinetic_energy_and_motion": "C 77%, O 23%; bends CO₃ groups"}, {"frequency_cm-1": 1115, "symmetry": "A1", "allowed_in": "Raman", "gruneisen_parameter": 0.42, "slope_cm-1_per_GPa": 4.5, "kinetic_energy_and_motion": "O 100%; stretches C–O symmetrically"}, {"frequency_cm-1": 1121, "symmetry": "E", "allowed_in": "Raman and infrared", "gruneisen_parameter": 0.4, "slope_cm-1_per_GPa": 4.3, "kinetic_energy_and_motion": "O 100%; stretches C–O symmetrically"}, {"frequency_cm-1": 1130, "symmetry": "A1", "allowed_in": "Raman", "gruneisen_parameter": 0.42, "slope_cm-1_per_GPa": 4.5, "kinetic_energy_and_motion": "O 100%; stretches C–O symmetrically"}, {"frequency_cm-1": 1451, "symmetry": "E", "allowed_in": "Raman and infrared", "gruneisen_parameter": 0.43, "slope_cm-1_per_GPa": 5.9, "kinetic_energy_and_motion": "C 73%, O 27%; stretches C–O antisymmetrically"}, {"frequency_cm-1": 1474, "symmetry": "E", "allowed_in": "Raman and infrared", "gruneisen_parameter": 0.4, "slope_cm-1_per_GPa": 5.7, "kinetic_energy_and_motion": "C 72%, O 28%; stretches C–O antisymmetrically"}, {"frequency_cm-1": 1488, "symmetry": "A1", "allowed_in": "Raman", "gruneisen_parameter": 0.43, "slope_cm-1_per_GPa": 6.2, "kinetic_energy_and_motion": "C 73%, O 27%; stretches C–O antisymmetrically"}, {"frequency_cm-1": 1496, "symmetry": "A2", "allowed_in": "infrared", "gruneisen_parameter": 0.33, "slope_cm-1_per_GPa": 4.8, "kinetic_energy_and_motion": "C 72%, O 28%; stretches C–O antisymmetrically"}, {"frequency_cm-1": 1512, "symmetry": "E", "allowed_in": "Raman and infrared", "gruneisen_parameter": 0.36, "slope_cm-1_per_GPa": 5.2, "kinetic_energy_and_motion": "C 73%, O 27%; stretches C–O antisymmetrically"}], "bulk_modulus_GPa": 105, "percent_change_of_axes_for_1_percent_of_volume": {"a": 0.21, "c": 0.57}}, "structure": {"cell": {"a": 9.507, "c": 7.773}, "sites": [["Ca", "3a", 0, 0, 0], ["Mg", "9d", 0.5438, 0, 0], ["C", "3b", 0, 0, 0.5], ["C", "9e", 0.4553, 0, 0.5], ["O", "9e", 0.5909, 0, 0.5], ["O", "9e", 0.8649, 0, 0.5], ["O", "18f", 0.0106, 0.2088, 0.1826]], "relaxed_in": "r²SCAN", "starting_structure": "a measured one from the Crystallography Open Database"}, "ground_state": {"method": "r²SCAN", "program": "dft", "energy_above_hull_meV_per_atom": 5, "magnetic_order": "none"}, "notes_on_the_results": {"notes": ["A separate calculation of its harmonic spectrum, by frozen waves, found no imaginary mode at its own wavevectors."]}, "run_times": {"this_property": ["r²SCAN relaxation in a fixed cell, 5 runs (20 atoms, 6×6×6 k-mesh): from 9 s (1 step) to 16 s (5 steps) on 16 vCPUs (AMD EPYC), summing to 57 s.", "r²SCAN DFPT Γ-point phonons with their ground state, 3 runs (20 atoms, 54 k-points): 25 to 33 s each on 16 vCPUs (AMD EPYC), summing to 87 s.", "Together these used 38 vCPU-minutes."]}}